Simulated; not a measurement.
{"formula": "Sr2Ir4SnSb3", "space_group": "P-4m2", "property": "Mössbauer parameters", "of": {"nucleus": "121Sb"}, "method": {"name": "r²SCAN", "program": "dft", "known_error": "In our tests its isomer shifts missed 16 measured ones by 0.5 mm/s on average, and its quadrupole couplings missed 83 measured ones of various elements, three of them Sb's, by 10% in the median."}, "notes": ["The parameters are for atoms at rest. Velocities are for the γ ray of 37.13 keV. The coupling is eQVzz, for the ground level's tabulated quadrupole moment Q of −543 mb (Stone, IAEA, INDC(NDS)-0833, 2021). A site's number counts its element's sites in the structure's order.", "The isomer shift is against InSb, from the density at the nucleus by a straight line that is fitted to the measured shifts of 16 sites. In our tests that line put InSb itself at +0.47 mm/s, and not at zero. How well it ranks similar crystals hasn't been tested.", "Spin–orbit coupling is left out, which can move the gradients at and beside Ir, Sn and Sb. In our tests it moved some heavy elements' by next to nothing, and Bi's in Bi₂Se₃ by over half."], "structure": {"cell": {"a": 4.481, "c": 10.921}, "sites": [["Sr", "2g", 0, 0.5, 0.2498], ["Ir", "1a", 0, 0, 0], ["Ir", "1b", 0.5, 0.5, 0], ["Ir", "2g", 0, 0.5, 0.6293], ["Sn", "1c", 0.5, 0.5, 0.5], ["Sb", "1d", 0, 0, 0.5], ["Sb", "2g", 0, 0.5, 0.867]], "relaxed_in": "r²SCAN", "starting_structure": "a calculated one from the Alexandria database"}, "values": {"sites": {"Sb1": {"isomer_shift_mm_per_s": 2.08, "quadrupole_coupling_mm_per_s": 4.54, "Vzz_1e21_V_per_m2": -10.3, "asymmetry": 0, "Vzz_axis": "along c"}, "Sb2": {"isomer_shift_mm_per_s": 2.27, "quadrupole_coupling_mm_per_s": 3.24, "Vzz_1e21_V_per_m2": -7.39, "asymmetry": 0.25, "Vzz_axis": "along c (towards a neighbouring Ir)"}}, "mean_isomer_shift_mm_per_s": 2.21}, "ground_state": {"method": "r²SCAN", "program": "dft", "energy_above_hull_meV_per_atom": 16, "magnetic_order": "none"}, "notes_on_the_results": {"notes": ["By Löwdin's projections, Sb1's valence shell holds 1.47 s and 3.30 p electrons, of which the p orbital along the axis of Vzz holds 1.20 electrons, and the two across it 1.05 each on average; Sb2's valence shell holds 1.48 s and 3.37 p electrons, of which the p orbital along the axis of Vzz holds 1.13 electrons, and the two across it 1.12 each on average. These counts move charge from anions to cations, so they compare only between sites with like neighbours, and to about 0.03 electron. In our tests an imbalance of under 0.2 electron followed the gradient poorly. In a few test crystals an s electron was worth about −19 mm/s of shift, and a p electron +1."]}, "run_times": {"this_property": ["r²SCAN single point with electric field gradients (10 atoms, 1,800 k-points): 34 s on 16 vCPUs (AMD EPYC).", "r²SCAN single point with electric field gradients (10 atoms, 784 k-points): 45 s on 4 vCPUs (AMD EPYC).", "r²SCAN single point (10 atoms, 384 k-points): 38 s on 4 vCPUs (AMD EPYC).", "Together these used 15 vCPU-minutes."]}}